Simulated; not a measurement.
{"title": "SiHCl₂* → SiCl₂* + H*, at the two atoms of one dimer (Si–SiHCl₂ and Si–H) on Si₀.₅Ge₀.₅(001)-2×1, strained to the lattice of Si (−2.0%)", "sort": "decomposition of an adsorbed fragment", "process": "epitaxy on Si₀.₅Ge₀.₅ from the vapour, or its doping, pretreatment or contamination", "equation": "SiHCl₂* → SiCl₂* + H*", "surface": "Si₀.₅Ge₀.₅(001)-2×1, strained to the lattice of Si (−2.0%): rows of dimers, eight to a cell. It is clean but for the reacting site. The site is the two atoms of one dimer (Si and Si), of which the first bears SiHCl₂ and the second H. In the equation, * marks a group on the surface.", "series": [{"series": "decomposition of an adsorbed fragment, as the reaction changes (crystal: Si₀.₅Ge₀.₅; face: (001)-2×1; cover of the other sites: none; site: the two atoms of one dimer; other atom's group: H; strain: that of growth on Si)", "what_changes": "the reaction", "here": "SiHCl₂* → SiCl₂* + H*, at the two atoms of one dimer (Si–SiHCl₂ and Si–H)"}, {"series": "decomposition of an adsorbed fragment, as the crystal changes (reaction: SiHCl₂* → SiCl₂* + H*; face: (001)-2×1; cover of the other sites: none; other atom's group: H; strain: that of growth on Si; at the two atoms of one dimer (Si–SiHCl₂ and Si–H))", "what_changes": "the crystal", "here": "Si₀.₅Ge₀.₅"}], "method": {"slab": "The slab has 7 atomic layers, and was built, before its strain, at the weighted mean of the r²SCAN+rVV10 lattice constants of Si and Ge. Its atoms are in one fixed random arrangement, apart from the site's, and other arrangements would give other values. Its lowest two layers are held, as is the underside's ending of H. The top's reconstruction and cover were chosen, and weren't tested against others. For this record DFT relaxed all but the 64 held atoms of the slab's 149 (Ge₅₅Si₅₈H₃₄Cl₂), in a periodic cell of 15.37 by 15.37 Å at 90° (2.36 nm²) that is 25 Å high.", "dft": "Plane-wave PAW DFT in our DFT code, with a cutoff of 510 eV (around which the plane waves fade out), the single k-point (0.25, 0.25), Gaussian smearing of 0.02 eV and a dipole correction. Structures were converged on r²SCAN+rVV10's own forces, to 0.03 eV/Å unless a doubt says otherwise, by our optimiser, in which a learned potential only chooses the next point. Each energy is then a single point with a search for lower electronic states, magnetic ones included. The values in HSE06-D3(BJ), rev-vdW-DF2 and RPBE are such single points on r²SCAN+rVV10's structures, and not those methods' own minima or saddles. RPBE has no dispersion term, so can put a state that dispersion binds, as it does a large adsorbed molecule, far too high.", "search": "Paths were searched with the potential PET-MAD (PET-MAD-S 1.6, learned from r²SCAN without spin), with D3(BJ) added. From 13 choices of reacting atoms it relaxed 102 poses with the bonds half made, tried to climb from 16 of them to saddles, and drove the bonds from 26 other starts, and found 9 paths, repeats included. The choices were of these sorts: the group's H moves to a surface Ge atom that is two bonds from its site, and its Si atom bonds to a surface Si atom that is bonded to its site; the group's H moves to a surface Ge atom that is two bonds from its site, and its Si atom bonds to a surface Si atom that is two bonds from its site; the group's H moves to a surface Ge atom that is two bonds from its site, and its Si atom bonds to a surface Si atom that is three or more bonds from its site; the group's H moves to a surface Si atom that is two bonds from its site, and its Si atom bonds to a surface Si atom that is bonded to its site; the group's H moves to a surface Si atom that is two bonds from its site, and its Si atom bonds to a surface Ge atom that is two bonds from its site; the group's H moves to a surface Si atom that is two bonds from its site, and its Si atom bonds to a surface Si atom that is three or more bonds from its site; the group's H moves to a surface Si atom that is three or more bonds from its site, and its Si atom bonds to a surface Si atom that is bonded to its site; the group's H moves to a surface Si atom that is three or more bonds from its site, and its Si atom bonds to a surface Ge atom that is two bonds from its site; and 2 more. 3 of the lowest paths were then tried in DFT. The record gives one that runs downhill from the gas if there is one, and otherwise the lowest, preferring those without side reactions. Each saddle has a negative curvature in DFT, and was followed down on both sides. A lower path, or another reaction altogether, may exist.", "zero_point_terms": "They are harmonic, from the vibrations of 13 atoms at and around the reacting bonds, with all the others held. Each is for r²SCAN+rVV10's own states, and needn't suit a method whose value is between others.", "warnings": "The optimiser's points go through the program's interface for dynamics, which can warn of a trajectory's energy whenever the search jumps to an unrelated structure. A real change of electronic state at a given structure shows against its single point, and is then listed as a doubt."}, "known_errors": ["This sort of step missed our check against measurements. Against a barrier that we estimated from the measured lifetime of SiH₃ on Si(001) and an assumed prefactor, with zero-point terms added and the lowest of our mechanisms, r²SCAN+rVV10 was 0.34 eV too low (36% of its size). On the same structures the error was 0.34 eV (37%) in HSE06-D3(BJ), 0.53 eV (56%) in rev-vdW-DF2, 0.40 eV (43%) in RPBE.", "In 94 random steps of this kind, a second search with two to four times the tries found a path more than 0.1 eV lower, or one with no barrier, in 6, where barriers averaged 1.0 eV. Six slower ones hadn't ended, and neither search can find a mechanism that wasn't among its routes.", "On our structures, mostly of non-metals, VASP's single points repeated 133 of r²SCAN+rVV10's barriers to 0.008 eV on average (1% of their mean size), and 159 reaction energies to 0.012 eV (1%). A finer k-mesh moved such values by under 0.01 eV on average (under 1%), and by 0.17 eV at most.", "Energies are electronic ones, extrapolated to no smearing, with no zero-point, thermal or entropy terms and no spin–orbit coupling. They hold for this slab and coverage, and the slab's size wasn't varied for this case."], "doubts": ["Some of these results are doubtful; see the notes after them."], "reacting_bonds": {"site_and_mechanism": "the group's H moves to a surface Ge atom that is two bonds from its site, and its Si atom bonds to a surface Si atom that is two bonds from its site", "bonds_to_form": ["H149–Ge7", "Si146–Si15"], "bonds_to_break": ["Si146–H149"]}, "outcome": "Two saddles were found on the path.", "values": [{"quantity": "barrier"}, {"quantity": "reverse barrier"}, {"quantity": "reaction energy", "definition": "The energy of the path's end less that of the surface before the step. It's negative where the step releases energy. The product is the minimum in which this path ends, and may not be the lowest.", "eV": {"r²SCAN+rVV10": -0.26, "HSE06-D3(BJ)": -0.11, "rev-vdW-DF2": 0.13, "RPBE": 0.12}, "agreement": "The slab's 3 methods with dispersion disagree on the sign, and span 0.39 eV, or 150% of r²SCAN+rVV10's value. RPBE, without dispersion, has the opposite sign to r²SCAN+rVV10.", "zero_point_term_to_add_eV": {"r²SCAN+rVV10": -0.01}}, {"quantity": "reaction energy to the lowest product found", "definition": "The same equation's energy, to the lowest product of a separate search over sites and conformers, which was built by rule and relaxed by DFT. No path to that product was calculated. This case's series take this value. Its route or site, before it relaxed: the group's Si atom bridges to a Si atom of the next dimer along the row, and what it loses takes that dimer's other atom. In it Si15 is bonded to Si27, Si31, Si146 and Ge16; Ge16 is bonded to H149, Ge28, Ge32 and Si15; Si146 is bonded to Cl148, Cl147, Si11 and Si15; H149 is bonded to Ge16.", "eV": {"r²SCAN+rVV10": -0.68, "HSE06-D3(BJ)": -0.6, "rev-vdW-DF2": -0.54, "RPBE": -0.53}, "agreement": "The slab's 3 methods with dispersion agree on the sign, and span 0.14 eV, or 21% of r²SCAN+rVV10's value. RPBE, without dispersion, has the same sign as r²SCAN+rVV10."}], "notes": ["Where two minima follow each other on the path, the saddle between them wasn't located. They can differ in conformation or in bonding.", "Some of this surface's bare mixed dimers have Si up, as a row's tilts were started alternating. ", "HSE06-D3(BJ)'s values are less sure, since the program warned of the surface before the step, saddle 1, saddle 2 and the path's end (dispersion reference change)."], "states": {"about": "All of these are r²SCAN+rVV10's, unless a key names another method. An atom's number is its place in the cell, and a bonded neighbour is any atom within about 1.3 times the sum of the covalent radii, which at a saddle can be a mere contact. Energies count from the surface before the step, with any arriving gas far away. An imaginary wavenumber is from DFT's curvature along a direction that the optimiser's model gave, so its size is a lower limit. Stiff vibrations are the harmonic ones above 1300 cm⁻¹, of the atoms around the reacting bonds alone. Bader's charges are left out where their basins were doubtful, and on a slab with covalent bonds between like atoms, where their signs can mislead. Löwdin's are on another scale, and are too positive by the electrons that their orbitals miss, as their mean shows. Atoms' moments are Hirshfeld's. A slab's gap and edges are those of the whole thin slab at its k-points, surface states and underside included, so they aren't the material's own. Those points omit Γ, so they can overstate even the slab's gap, and serve only to compare states. The dipole is the whole cell's, and is positive where its positive end is on top.", "in_order": [{"state": "the surface before the step", "is": "a minimum", "energy_eV": 0.0, "lengths_Å": {"H149–Ge7": 5.83, "Si146–Si15": 4.21, "Si146–H149": 1.48}, "stiff_vibrations_per_cm": [2237], "bonded_neighbours_Å": {"Ge7": "Si8 2.43, Ge19 2.52, Ge23 2.52", "Si15": "Si31 2.37, Si27 2.39, Ge16 2.38", "Si146": "H149 1.48, Cl148 2.06, Cl147 2.07, Si11 2.33", "H149": "Si146 1.48"}, "loewdin_charges_e": {"Ge7": -0.1, "Si15": -0.12, "Si146": 0.8, "H149": -0.06, "mean of all atoms": 0.04}, "gap_eV": {"r²SCAN+rVV10": 0.82, "HSE06-D3(BJ)": 1.2}, "band_edges_from_the_vacuum_eV": {"r²SCAN+rVV10": {"highest_filled": -5.29, "lowest_empty": -4.48}, "HSE06-D3(BJ)": {"highest_filled": -5.45, "lowest_empty": -4.24}}, "dipole_e_Å": -0.26}, {"state": "the path's start", "is": "a minimum", "energy_eV": 0.36, "lengths_Å": {"H149–Ge7": 3.92, "Si146–Si15": 4.21, "Si146–H149": 1.48}}, {"state": "saddle 1", "is": "a saddle", "energy_eV": 1.3, "lengths_Å": {"H149–Ge7": 1.64, "Si146–Si15": 5.13, "Si146–H149": 2.15}, "angles_deg": {"Si146–H149–Ge7": 129, "H149–Si146–Si15": 146}, "imaginary_wavenumber_per_cm": 730, "stiff_vibrations_per_cm": [1408], "bonded_neighbours_Å": {"Ge7": "H149 1.64, Si8 2.43, Ge23 2.43, Ge19 2.47", "Si15": "Si31 2.38, Si27 2.38, Ge16 2.39", "Si146": "Cl147 2.06, Cl148 2.07, Si11 2.34", "H149": "Ge7 1.64"}, "loewdin_charges_e": {"Ge7": 0.07, "Si15": -0.11, "Si146": 0.67, "H149": -0.03, "mean of all atoms": 0.04}, "moments_muB": {"cell": -2.0, "Si8": -0.61, "Si146": -0.36, "Ge7": -0.18}, "gap_eV": {"r²SCAN+rVV10": 0.6, "HSE06-D3(BJ)": 0.96}, "dipole_e_Å": -0.26}, {"state": "intermediate 1", "is": "a minimum", "energy_eV": 0.94, "lengths_Å": {"H149–Ge7": 1.53, "Si146–Si15": 4.39, "Si146–H149": 3.89}}, {"state": "intermediate 2", "is": "a minimum", "energy_eV": 0.93, "lengths_Å": {"H149–Ge7": 1.53, "Si146–Si15": 4.24, "Si146–H149": 4.05}}, {"state": "saddle 2", "is": "a saddle", "energy_eV": 1.33, "lengths_Å": {"H149–Ge7": 1.53, "Si146–Si15": 3.46, "Si146–H149": 4.7}, "angles_deg": {"Si146–H149–Ge7": 95, "H149–Si146–Si15": 143}, "imaginary_wavenumber_per_cm": 265, "stiff_vibrations_per_cm": [2069], "bonded_neighbours_Å": {"Ge7": "H149 1.53, Si8 2.42, Ge23 2.44, Ge19 2.44", "Si15": "Si27 2.37, Si31 2.40, Ge16 2.40", "Si146": "Cl147 2.04, Cl148 2.05, Si11 2.29", "H149": "Ge7 1.53"}, "loewdin_charges_e": {"Ge7": 0.1, "Si15": -0.12, "Si146": 0.61, "H149": -0.01, "mean of all atoms": 0.04}, "moments_muB": {"cell": 0.0, "Si8": 0.59, "Si146": -0.48}, "gap_eV": {"r²SCAN+rVV10": 0.16, "HSE06-D3(BJ)": 0.42}, "dipole_e_Å": -0.17}, {"state": "the path's end", "is": "a minimum", "energy_eV": -0.26, "lengths_Å": {"H149–Ge7": 1.53, "Si146–Si15": 2.4, "Si146–H149": 5.9}, "stiff_vibrations_per_cm": [2070], "bonded_neighbours_Å": {"Ge7": "H149 1.53, Si8 2.42, Ge23 2.45, Ge19 2.45", "Si15": "Si27 2.34, Si31 2.38, Si146 2.40, Ge16 2.45", "Si146": "Cl147 2.06, Cl148 2.07, Si11 2.39, Si15 2.40", "H149": "Ge7 1.53"}, "loewdin_charges_e": {"Ge7": 0.1, "Si15": 0.0, "Si146": 0.7, "H149": -0.01, "mean of all atoms": 0.04}, "moments_muB": {"cell": 0.0, "Si8": -0.6, "Ge16": 0.54}, "gap_eV": {"r²SCAN+rVV10": 0.77, "HSE06-D3(BJ)": 1.14}, "dipole_e_Å": -0.26}]}, "structures": {"about": "Positions in Å of the reacting groups and the atoms that hold them, with the vacuum along +z. The slab is periodic in its plane, so two bonded atoms may be printed a cell apart. The minima and saddles are r²SCAN+rVV10's.", "the path's start": "Ge7 8.51 3.83 15.37; Si8 10.88 3.79 15.22; Si11 8.42 7.79 15.28; Si15 8.22 11.52 15.58; Ge16 10.50 11.58 14.86; Ge19 7.77 1.89 14.09; Ge23 7.80 5.80 14.12; Si27 7.86 9.72 14.06; Si31 7.84 13.30 14.06; Si146 7.47 7.80 17.40; Cl147 8.52 8.98 18.71; Cl148 5.55 8.54 17.22; H149 7.34 6.46 18.03", "saddle 1": "Ge7 8.49 3.94 15.39; Si8 10.91 3.83 15.28; Si11 8.43 7.72 15.27; Si15 8.23 11.53 15.60; Ge16 10.51 11.57 14.88; Ge19 7.74 1.93 14.16; Ge23 7.85 5.80 13.97; Si27 7.84 9.71 14.12; Si31 7.84 13.32 14.07; Si146 7.72 6.71 17.25; Cl147 8.34 7.50 19.05; Cl148 5.65 6.60 17.29; H149 8.02 4.63 16.80", "saddle 2": "Ge7 8.50 3.79 15.41; Si8 10.92 3.80 15.29; Si11 8.45 7.81 15.22; Si15 8.21 11.40 15.59; Ge16 10.51 11.57 14.89; Ge19 7.78 1.87 14.07; Ge23 7.79 5.76 14.16; Si27 7.85 9.70 13.97; Si31 7.82 13.26 14.13; Si146 7.62 8.42 17.26; Cl147 8.66 8.82 18.96; Cl148 5.67 9.06 17.38; H149 7.92 3.75 16.83", "the path's end": "Ge7 8.50 3.82 15.44; Si8 10.92 3.81 15.30; Si11 8.48 7.92 15.30; Si15 8.46 11.32 15.28; Ge16 10.90 11.51 15.27; Ge19 7.79 1.90 14.10; Ge23 7.78 5.84 14.25; Si27 7.91 9.61 13.78; Si31 7.79 13.31 14.17; Si146 7.84 9.62 16.85; Cl147 8.76 9.66 18.70; Cl148 5.80 9.53 17.18; H149 7.94 3.72 16.86"}, "notes_on_the_results": {"doubts": ["In at least one state a bare dimer is flat, with opposed spins, where the clean face's are buckled. ", "The program warned of the lowest product in HSE06-D3(BJ) (dispersion reference change).", "Another proposed path, which might be lower, came to nothing in DFT. The path has a hump, at which no saddle was found.", "The total spin changes between the path's start and saddle 1. The crossing between the spin states wasn't calculated, and may lie higher or slow the step.", "The total spin changes between intermediate 1 and intermediate 2. The crossing between the spin states wasn't calculated, and may lie higher or slow the step.", "The program warned of the electronic state or energy of saddle 1 (changed order).", "The program warned of the electronic state or energy of intermediate 1 (uncompensated moments)."]}, "run_times": ["relaxations with the learned potential PET-MAD and D3(BJ) (149 atoms): 36 s on 8 vCPUs (AMD EPYC).", "r²SCAN+rVV10 relaxation in our DFT code, with the learned potential PET-MAD choosing the steps, 16 runs (149 atoms): 73 to 443 s each on 16 vCPUs (AMD EPYC, Intel Xeon).", "r²SCAN+rVV10 single point in our DFT code, with a search for lower electronic states, 26 runs (149 atoms): 143 to 907 s each on 16 vCPUs (AMD EPYC, Intel Xeon).", "search for the step's paths with the learned potential PET-MAD and D3(BJ) (149 atoms): 4,188 s on 16 vCPUs (Intel Xeon).", "r²SCAN+rVV10 search for saddles and their ends in our DFT code, with the learned potential PET-MAD choosing the steps, 2 runs (149 atoms): 7,532 to 24,613 s each on 16 vCPUs (AMD EPYC).", "rev-vdW-DF2 single point in our DFT code, with a search for lower electronic states, 2 runs (149 atoms): 157 to 200 s each on 16 vCPUs (AMD EPYC, Intel Xeon).", "RPBE single point in our DFT code, with a search for lower electronic states, 2 runs (149 atoms): 79 to 85 s each on 16 vCPUs (AMD EPYC).", "HSE06-D3(BJ) single point in our DFT code, with a search for lower electronic states, 2 runs (149 atoms): 31 to 35 s each on one H100.", "rev-vdW-DF2 single points on 3 structures in our DFT code, with a search for lower electronic states (149 atoms): 780 s on 16 vCPUs (AMD EPYC).", "RPBE single points on 3 structures in our DFT code, with a search for lower electronic states (149 atoms): 1,307 s on 16 vCPUs (Intel Xeon).", "HSE06-D3(BJ) single points on 3 structures in our DFT code, with a search for lower electronic states (149 atoms): 115 s on one H100.", "r²SCAN+rVV10 force constants by finite differences in our DFT code, 4 runs (149 atoms): 1,458 to 7,064 s each on 16 vCPUs (AMD EPYC).", "search for the lowest product with the learned potential PET-MAD and D3(BJ) (149 atoms): 407 s on 16 vCPUs (Intel Xeon)."]}